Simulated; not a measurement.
{"formula": "RbLuZnSe3", "space_group": "Cmcm", "property": "spin–orbit splittings at the band edges", "method": {"name": "r²SCAN with spin–orbit coupling", "program": "dft", "known_error": "In our tests on 11 semiconductors with no atom heavier than tellurium, r²SCAN's split-off energies were typically 5% under the measured ones (in Carrier and Wei, arXiv:cond-mat/0403409), while its gaps are usually too narrow, and its spin splittings have had only one test against measurement (Sakano et al., arXiv:1205.3005)."}, "notes": ["The bands, and so the gap, were made self-consistent with spin–orbit coupling, with no atom moved.", "The crystal has an inversion, which with time reversal keeps every level twofold, so no band's spins are split.", "Coordinates of k are in the reciprocal axes of the conventional cell.", "The remaining notes are on the crystal's structure and ground state.", "The gap in r²SCAN+rVV10 is typically 20 to 30% too narrow, by our tests."], "caution": "Some of these results are doubtful; see the notes after them.", "structure": {"cell": {"a": 4.053, "b": 15.032, "c": 10.696}, "sites": [["Rb", "4c", 0, 0.2561, 0.25], ["Lu", "4a", 0, 0, 0], ["Zn", "4c", 0, 0.54, 0.25], ["Se", "4c", 0, 0.9402, 0.25], ["Se", "8f", 0, 0.3768, 0.5565]], "relaxed_in": "r²SCAN+rVV10", "starting_structure": "a calculated one, made by putting other elements into a structure from the Materials Project or the Crystallography Open Database and relaxing it with the learned potential PET-OMat"}, "values": {"r²SCAN_gap_without_the_coupling_eV": 2.61, "r²SCAN_gap_with_the_coupling_eV": 2.52, "valence_top_at": "Γ", "conduction_bottom_at": "zone-boundary point k = (0, 1, 0)", "valence_spin_splitting_meV": 0, "valence_spin_splitting_coefficient_α_eV_Å": 0, "conduction_spin_splitting_meV": 0, "conduction_spin_splitting_coefficient_α_eV_Å": 0}, "ground_state": {"method": "r²SCAN+rVV10", "program": "dft", "energy_above_hull_meV_per_atom": 0, "magnetic_order": "none"}, "notes_on_the_results": {"notes": ["Without the coupling, the valence edge at Γ has three levels within 277 meV. With it, the second pair of levels there lies 172 meV lower than the first, and the third 345 meV lower. The closest fit to one threefold level has a split-off energy of 172 meV. That doesn't count as a value, since without the coupling another level lies only 22 meV beyond them, and may be among those pairs.", "Without the coupling, the conduction edge isn't a threefold level that lies clear of the other bands, so it gets no split-off energy."]}, "run_times": {"this_property": ["r²SCAN single point, 2 runs (12 atoms): 7 s (48 k-points) and 24 s (120 k-points) on 4 vCPUs.", "r²SCAN single point with band energies, 2 runs (12 atoms, 48 k-points): 10 s (bands at 8 k-points) and 15 s (bands at 52 k-points) on 4 vCPUs.", "r²SCAN+SOC single point with band energies (12 atoms, 48 k-points, with a search for the band edges over many further k-points): 29 s on 16 vCPUs (Intel Xeon).", "Together these used 11 vCPU-minutes."]}}